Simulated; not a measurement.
{"material": "amorphous Ta₅₄Lu₃₅Al₁₁ oxide", "nominal_atomic_percent": {"Al": 3.62, "Lu": 11.51, "O": 67.11, "Ta": 17.76}, "how_its_cells_were_made": "The learned potential PET-MAD-S 1.6 cooled 6 melts of about 101 atoms (starting temperature 4200 to 4500 K) at 93 to 99 K/ps, with its pressure corrected to DFT's, to 45% of their starting temperature, and then to 300 K in a few ps. VASP, in r²SCAN+rVV10 without spin, then relaxed each glass's atoms and volume at 0 K. Springs kept the hot anions from pairing. So fast a quench leaves more disorder than a real glass has, and the composition may really crystallise or unmix.", "cells": 6, "density": {"method": "The volume that VASP's r²SCAN+rVV10 gave after the learned potential's quench.", "known_error": "It was 4% from the measured density (root mean square) in 45 oxide glasses and dense films.", "g_per_cm3": 8.13}, "thermal_conductivity": {"method": "Calculated by the harmonic theory of Allen and Feldman, in r²SCAN+rVV10 without spin, by our plane-wave PAW DFT code. That relaxed each cell's atoms again at its volume, to 0.003 eV/Å, and found its force constants by perturbation theory, at 500 eV and Γ. They were interpolated to 4×4×4 wavevectors, with the long-ranged forces of the Born charges. A mode's diffusivity sums its couplings to the others by the heat flux, and we gave that sum's delta function a Gaussian's standard deviation of 1.1 meV, which is four spacings of the lower half of the modes. The modes have Bose–Einstein statistics, and the structure is frozen at every temperature. Anharmonicity, the long free paths of sound waves, any electrons' heat and a film's interfaces are left out.", "known_error": "It usually reads low, and it failed its check on films. For about 55 bulk oxide glasses at room temperature, it gave a median 0.8 of the measured value, and 0.65 to 1.1 for eight in ten. About a quarter of those were measured as diffusivities, which we multiplied by our own heat capacities. For 19 oxide and nitride films the median was 0.8 too, but that range was 0.5 to 1.6, and it predicted the changes between one laboratory's films no better than assuming none. In–Zn and In–Ga–Zn oxides read 0.45 to 0.75, and no oxide of Hf or Zr could be checked. Other temperatures are nearly unchecked, and the cold values can be much lower still, as Si₃N₄'s was at 100 K.", "numerical_tests": "In tests on three to fourteen oxide cells each, other k-points, a higher cutoff or HSE06 moved the value at 300 K by under 2%. Twice the atoms moved Al₂O₃'s by 2%, and SiO₂'s by −1 ± 8%. VASP's force constants, with our own sum, agreed within 3% in two cells.", "cautions": ["Some of these results are doubtful; see the notes after them."], "at_300_k_w_per_m_k": 0.713, "its_standard_error_over_the_cells": 0.01, "by_cell_at_300_k_w_per_m_k": {"1": 0.741, "2": 0.686, "3": 0.703, "4": 0.687, "5": 0.71, "6": 0.753}, "thermal_diffusivity_at_300_k_mm2_per_s": 0.302, "by_temperature_w_per_m_k": {"100 K": 0.365, "150 K": 0.494, "200 K": 0.59, "250 K": 0.661, "300 K": 0.713, "400 K": 0.78, "500 K": 0.818, "600 K": 0.841}, "notes_on_the_results": {"cautions": ["In cells 2 and 4, some interpolated modes away from Γ are imaginary, and are left out."]}}, "minimum_thermal_conductivity": {"method": "Cahill and Pohl's formula, for comparison, with the speeds of sound from Voigt's averages of VASP's r²SCAN+rVV10 elastic constants. For those a learned potential proposed how the ions follow a strain.", "known_error": "For about 75 oxides and nitrides, the value at 300 K was a median 1.0 times the measured one, and 0.7 to 1.6 for eight in ten. Such cells' Young's moduli average about a fifth under the measured ones, so the speeds are probably a tenth low.", "longitudinal_and_transverse_speeds_km_per_s": [4.38, 2.34], "at_300_k_w_per_m_k": 0.84, "at_high_temperature_w_per_m_k": 0.91}, "thermodynamics": {"method": "Our harmonic sums over the same r²SCAN+rVV10 modes of our DFT code, at constant volume.", "known_error": "They weren't checked against measurements. They leave out anharmonicity, expansion, the glass transition and the configurational entropy.", "heat_capacity_j_per_g_k": {"100 K": 0.127, "150 K": 0.185, "200 K": 0.23, "250 K": 0.264, "300 K": 0.29, "400 K": 0.324, "500 K": 0.344, "600 K": 0.357}, "vibrational_entropy_at_300_k_j_per_k_and_mole_of_atoms": 20.6, "zero_point_energy_mev_per_atom": 70.0}, "vibrations": {"method": "Our sums over the same harmonic r²SCAN+rVV10 modes and Allen–Feldman diffusivities of our DFT code, with the cells pooled. A participation ratio is 1 where all atoms share a mode's energy equally.", "known_error": "They weren't checked against measurements. In four cells of various glasses, VASP's wavenumbers agreed within about 5 cm⁻¹ (root mean square). So small a cell describes the lowest band poorly, and overstates a localised mode's participation ratio.", "columns": ["per cent of the modes", "their mean diffusivity in mm²/s", "per cent of the conductivity at 300 K", "their mean participation ratio at Γ", "per cent of the infrared intensity at Γ, by the Born charges of every cell"], "by_wavenumber_per_cm": {"0 to 100": [11.6, 0.471, 24.1, 0.22, 0.9], "100 to 200": [18.5, 0.309, 24.3, 0.3, 5.6], "200 to 300": [14.7, 0.26, 15.0, 0.36, 13.5], "300 to 400": [13.7, 0.29, 14.0, 0.34, 18.7], "400 to 500": [12.0, 0.25, 9.3, 0.29, 14.7], "500 to 600": [8.8, 0.223, 5.1, 0.22, 15.1], "600 to 700": [8.4, 0.257, 4.6, 0.22, 17.7], "700 to 800": [5.7, 0.265, 2.5, 0.21, 7.9], "800 to 900": [4.5, 0.149, 0.9, 0.13, 3.8], "900 to 1000": [1.9, 0.083, 0.2, 0.07, 1.9], "1000 to 1100": [0.1, 0.043, 0.0, 0.02, 0.1]}}, "dielectric_response": {"method": "Perturbation theory in r²SCAN+rVV10 by our DFT code, on a shifted 2×2×2 mesh, with the ions' part from the harmonic modes at Γ. One soft mode can dominate that part in a cell, so these are medians over every cell.", "known_error": "These weren't themselves checked against measurements. In 356 oxide cells both constants were a median 2% above those of a method in VASP, whose static constant erred by about 25% against measured oxides. That one was 1.6 to 1.8 times too high for five of nine films with much La or Zr, and only 0.4 to 0.6 of the four highest measured constants, those of Nb₂O₅, SrTa₂O₆, LaLuO₃ and a bismuth borate.", "electronic_dielectric_constant": 4.08, "static_dielectric_constant": 17.3, "mean_born_charges_e": {"Al": 3.08, "Lu": 3.91, "O": -2.35, "Ta": 5.7}}, "run_times": ["r²SCAN+rVV10 relaxation, perturbation theory with a field and Allen–Feldman sums in our DFT code, 6 runs (98 to 103 atoms): 585 to 1,077 s each on 16 vCPUs (AMD EPYC)."]}